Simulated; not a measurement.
{"formula": "NbV2O6", "space_group": "P1", "property": "magnetic ground state among collinear orders", "method": {"name": "r²SCAN+U (U = 1 eV on V)", "program": "dft", "known_error": "On oxides and halides with a U in our tests, it told rightly whether a magnet has a net moment or is an antiferromagnet in 158 of 184, missed measured ordered moments by 0.3 μB on average, and gave an order to 10 of 11 that really have none. Its competing phases and elements may have used one too. Put on one zero, their energies agreed within 0.13 meV per atom in nine of ten, but about one magnetic run in fifty ended in another state."}, "notes": ["The moments are spins alone, and a site's is that within a sphere whose radius is about 0.4 of its atom's shortest bond.", "A label such as V1 counts that element's sites, in the structure's order.", "In our tests on oxides, the gap in r²SCAN with a U missed measured ones by 0.5 eV on average, and was about as often too wide as too narrow."], "caution": "Some of these results are doubtful; see the notes after them.", "values": {"magnetic_order": "antiferromagnetic", "kind_of_order_is_decided_in_this_method": true, "net_moment_μB_per_formula_unit": 0.0, "site_moments_μB": {"V1": [1.45, -1.45], "V2": [0.78, -0.78], "O4": [0.07, -0.07]}, "list_of_orders": [{"order": "the ground state's order (spins opposed in none of the V1–V2 pairs at 2.97 Å, all at 3.07 Å, all of the V1–V1 pairs at 3.71 Å, all of the V2–V2 pairs at 3.71 Å and none of the V1–V2 pairs at 4.92 Å)", "energy_meV_per_magnetic_atom": -2.9}, {"order": "spins opposed in none of the V1–V2 pairs at 2.97 Å, all at 3.07 Å, all of the V1–V1 pairs at 3.71 Å, all of the V2–V2 pairs at 3.71 Å and all of the V1–V2 pairs at 4.92 Å", "energy_meV_per_magnetic_atom": -2.3}, {"order": "parallel spins", "energy_meV_per_magnetic_atom": 0}]}, "structure": {"cell": {"a": 3.711, "b": 5.093, "c": 6.162, "alpha": 67.98, "beta": 78.98, "gamma": 73.45}, "sites": [["Nb", "1a", 0, 0, 0], ["V", "1a", 0.3406, 0.2133, 0.3736], ["V", "1a", 0.9688, 0.6927, 0.5639], ["O", "1a", 0.1274, 0.277, 0.6838], ["O", "1a", 0.1777, 0.6304, 0.2644], ["O", "1a", 0.4741, 0.1386, 0.0553], ["O", "1a", 0.4928, 0.7565, 0.5475], ["O", "1a", 0.892, 0.1128, 0.3434], ["O", "1a", 0.9295, 0.7655, 0.857]], "relaxed_in": "r²SCAN+U (U = 1 eV on V)", "starting_structure": "a calculated one from the Alexandria database"}, "ground_state": {"method": "r²SCAN+U", "program": "dft", "energy_above_hull_meV_per_atom": 67}, "notes_on_the_results": {"notes": ["By their coarse meshes of k-points, the list's energies can be several meV off.", "Spins are parallel out to 3.01 Å, and opposed in all of the V1–V2 pairs at 3.07 Å and in all of the V1–V1 pairs at 3.71 Å. The spins form alternating (110) layers, 3.2 Å apart. The pairs that O bridges at over 140° are V–O–V at 3.71 Å (145 to 162°), all opposed.", "This is the lowest state found from 18 collinear starts. The list's distances and energies, per V, are from rougher runs with fewer k-points, on the structure relaxed from parallel spins. With the two compared states relaxed and with the full k-points, this state lies 4.3 meV per V below parallel spins. The list leaves out further states, from +1.0 up.", "The electrons with a U may settle in several states, and this is the lowest that a search found in this cell."]}}